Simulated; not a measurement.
{"formula": "CsNiThSe3", "space_group": "P-1", "property": "effective masses", "method": {"name": "r²SCAN+rVV10 without spin–orbit coupling or phonons, as the bare bands' conductivity masses, averaged over each edge's carriers at 300 K", "program": "The DFT code and BoltzTraP2 26.3.1"}, "notes": ["A carrier's mass is the harmonic mean over directions.", "The distance to the next band is the least at one k-point, among the states within 0.1 eV of the edge.", "The moments are held in their order, which a real crystal may have lost at 300 K. Another order, even of nearly the same energy, can halve or double a heavy mass.", "Values are capped at 50 mₑ. A heavier mass is only rough, and the interpolation's noise can make it far too light.", "In reality an actinide's 5f bands are much changed by spin–orbit coupling and by correlation, which are left out, so the figures for any edge that is made of them are only a rough guide.", "The remaining notes are on the crystal's structure and ground state.", "r²SCAN's large moments can open a gap in a chalcogenide or pnictide of Fe, Co or Ni that is really a metal, as FeSe is, though a real gap may also be over twice as wide.", "r²SCAN+rVV10 can choose the wrong magnetic order, or give one to a crystal that really has none."], "caution": "Some of these results are doubtful; see the notes after them.", "structure": {"cell": {"a": 4.176, "b": 9.775, "c": 9.903, "alpha": 68.09, "beta": 89.89, "gamma": 89.2}, "sites": [["Cs", "2i", 0.239, 0.2867, 0.2476], ["Ni", "2i", 0.1935, 0.4234, 0.5854], ["Th", "2i", 0.2549, 0.811, 0.1676], ["Se", "2i", 0.2406, 0.3841, 0.8493], ["Se", "2i", 0.2514, 0.9712, 0.8439], ["Se", "2i", 0.2826, 0.6854, 0.4741]], "relaxed_in": "r²SCAN+rVV10", "starting_structure": "a calculated one from the Alexandria database"}, "values": {"electron_mass_mₑ": 8.1, "electron_masses_by_direction_mₑ": {"at 2° from a": 4.1, "at 5° from the normal to the ab plane": 10, "at 5° from b": 41}, "electron_density_of_states_mass_mₑ": 7.8, "effective_density_of_conduction_states_at_300_K_per_cm3": 5.5e+20, "distance_to_the_next_conduction_band_of_its_spin_eV": 0.07, "hole_mass_mₑ": 8.1, "hole_masses_by_direction_mₑ": {"at 2° from a": 3.7, "at 17° from the normal to the ab plane": 12, "at 17° from b": "over 50"}, "hole_density_of_states_mass_mₑ": 8.9, "effective_density_of_valence_states_at_300_K_per_cm3": 6.7e+20, "distance_to_the_next_valence_band_of_its_spin_eV": 0.04}, "ground_state": {"method": "r²SCAN+rVV10", "program": "dft", "energy_above_hull_meV_per_atom": 48, "magnetic_order": "antiferromagnetic"}, "notes_on_the_results": {"notes": ["Holes: 3.72 mₑ at 2° from a, 12.4 at 17° from the normal to the ab plane and 53 at 17° from b, with a harmonic mean of 8.14. Their density-of-states mass, with all bands and valleys, is 8.89 mₑ. At the edge's own wavevector, the next band of its spin lies 0.12 eV lower. Among the states within 0.1 eV of the edge, that vertical distance falls to about 0.04 eV.", "HSE06 puts a band edge in another valley, so the masses may differ from these.", "The gap of these bands, 0.76 eV, is well under HSE06's, 1.83, but HSE06 can overstate the gaps of such compounds, so either may be the nearer.", "The magnetic cell is twice as large as the crystal's primitive cell. That folds the bands, so the next band can be the same one, brought from another wavevector.", "The remaining notes are on the crystal's structure and ground state.", "The crystal's relaxation began in space group P2_1/m with 12 atoms in the primitive cell, and didn't keep that symmetry."], "on_the_method": {"known_error": "We have no test on magnets or on bands as narrow as its electrons' and holes', whose masses depend strongly on the functional, and whose real carriers often hop as small polarons."}}, "run_times": {"this_property": ["r²SCAN+rVV10 single point with band energies, 6 runs (24 atoms, 60 k-points, spin-polarised): from 61 s (bands at 7 k-points) to 6.6 min (bands at 320 k-points) on 16 vCPUs, summing to 20 min.", "BoltzTraP2, band interpolation and Boltzmann transport (24 atoms, 14 bands, 290 irreducible k-points): 4 s on 4 vCPUs (AMD EPYC).", "Together these used 5.4 vCPU-hours."]}}